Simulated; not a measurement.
{"material": "amorphous Sn₅₂In₂₆Ga₂₂ oxide", "family": "amorphous oxide semiconductors", "design": {"base": "Sn", "second": "Ga", "second_percent": 22, "third": "In", "third_percent": 26, "fourth": null, "fourth_percent": 0}, "nominal_atomic_percent": {"Ga": 7.97, "In": 9.42, "O": 63.77, "Sn": 18.84}, "method": "The learned potential PET-MAD-S 1.6 cooled 6 melts of about 101 atoms (starting temperature 3500 to 4000 K) at 78 to 250 K/ps, with its pressure corrected to DFT's, to 45% of their starting temperature, and then to 300 K in a few ps. r²SCAN+rVV10 then relaxed each glass's atoms and volume at 0 K. Springs kept the hot anions from pairing. So fast a quench leaves more disorder than a real glass has, and the composition may really crystallise or unmix. VASP then calculated the cells in r²SCAN+rVV10 at one k-point, without spin. A cell counts as relaxed if no force is over 0.15 eV/Å. A learned potential proposes how the ions follow a strain or a field, and directions in which it slides are pinned. That can leave one cell's modulus a fifth too high. The moduli are Voigt's averages, an upper bound. Neighbours are counted within 1.32 times the cation's usual distance to its three nearest anions, and their means are over the cations. The mean bond length averages each kind of bond's median. The formation energy is from the elements' crystals and molecules, whose runs had their own cutoff and k-meshes, with no correction. The electrons' responses are plain r²SCAN's. ε∞ is from our DFT code, by perturbation theory on a 3×3×3 mesh, with the cells as VASP had relaxed them. The ions' part of κ is VASP's, with Born charges from a finite field at one k-point. The spectrum is VASP's, of independent electrons on a 3×3×3 mesh, with the empty bands raised by HSE06's shift. Tauc's line is fitted where α is 30,000 to 200,000 per cm, and no gap is given where it ends well below the cells' lowest transitions. The index is at 633 nm, from our DFT code's ε∞, with that spectrum's dispersion.", "check_against_measurements": {"summary": "Against measurements on dense films and bulk glasses of oxides and oxynitrides, this method's mean error, and its root-mean-square error in a change, were: density 1% low and 5% (45 cases); Young's modulus 18% low and 21% (29 cases); index 1% high and 3% (34 cases); dielectric constant κ 3% low and 37% (76 cases); Tauc gap 13% low and 23% (31 cases, and 1 with no value). Over amorphous materials of all sorts, they were 1% high and 2% for 50 bond lengths, and 1% high and 13% for 53 coordination numbers. No formation energy or thermal conductivity was compared. Those cases had ε∞ from VASP's finite field at one k-point, so the index and κ with our DFT code's ε∞ haven't been compared with measurements.", "properties": {"density": {"bar": "met", "least_change_taken_as_resolved": "12%"}, "Young's modulus": {"bar": "missed, with an error in a change of 21% (23% among films), against a bar of 11% and 64% for predicting no change", "least_change_taken_as_resolved": "26%"}, "refractive index": {"bar": "missed, with an error in a change of 4.1% among films, against a bar of 3.5% and 19% for predicting no change", "least_change_taken_as_resolved": "7%"}, "dielectric constant κ": {"bar": "missed, with an error in a change of 37% (45% among films), against a bar of 15% and 90% for predicting no change", "least_change_taken_as_resolved": "57%"}, "mean bond length": {"bar": "missed, with an error in a change of 2.7% among films, against a bar of 2% and 22% for predicting no change", "least_change_taken_as_resolved": "4%"}, "mean coordination number": {"bar": "missed, with an error in a change of 13% (15% among films), against a bar of 10% and 69% for predicting no change", "least_change_taken_as_resolved": "17%"}}}, "density_g_per_cm3": {"mean": 6.424, "standard_error": 0.027, "cells": 6}, "youngs_modulus_gpa": {"mean": 123.416, "standard_error": 2.647, "cells": 6}, "refractive_index": {"mean": 2.118, "standard_error": 0.012, "cells": 4}, "static_dielectric_constant": {"mean": 14.405, "standard_error": 0.288, "cells": 4}, "tauc_gap_ev": {"mean": 2.262, "standard_error": 0.036, "cells": 4}, "mean_coordination": {"mean": 5.532, "standard_error": 0.039, "cells": 6}, "mean_bond_length_angstrom": {"mean": 2.061, "standard_error": 0.002, "cells": 6}, "formation_energy_ev_per_atom": {"mean": -1.801, "standard_error": 0.006, "cells": 6}, "reuss_lower_bound_on_youngs_modulus_gpa": 117.599, "neighbours": {"Ga": {"O": {"number": 4.542, "median_distance_angstrom": 1.893}}, "In": {"O": {"number": 5.707, "median_distance_angstrom": 2.162}}, "O": {"Ga": {"number": 0.563, "median_distance_angstrom": 1.893}, "In": {"number": 0.855, "median_distance_angstrom": 2.162}, "Sn": {"number": 1.726, "median_distance_angstrom": 2.066}}, "Sn": {"O": {"number": 5.86, "median_distance_angstrom": 2.066}}}, "spectrum": {"note": "Near and below the gap it includes the defect states that so fast a quench leaves.", "photon_energy_ev": [1.3, 1.8, 2.3, 2.8, 3.3, 3.8, 4.3, 4.8, 5.3], "epsilon_2": [0.0, 0.0, 0.058, 0.198, 0.449, 0.745, 1.043, 1.289, 1.534]}, "notes_on_the_results": {"remarks": ["1 of the 6 melts showed Bragg peaks at first, and ended amorphous only when cooled again, faster.", "HSE06's highest filled and lowest empty levels at Γ, which may be a defect's, lie 2.23, 2.02, 2.33, 2.20 eV apart in the cells. It puts the six levels on each side of the gap 1.13 eV further apart, on average, than r²SCAN does.", "Tauc's line is fitted to the cells' mean r²SCAN spectrum of independent electrons, raised by that much, where α is 30,000 to 200,000 cm⁻¹. α first reaches 10,000 cm⁻¹ at 2.75 eV and 100,000 cm⁻¹ at 4.30 eV.", "The cells' own indices are 2.135, 2.137, 2.084, 2.117, and those cells' mean density is 6.428 g/cm³."]}, "run_times": ["r²SCAN response to a field in our DFT code, 4 runs (97 to 102 atoms): 28 to 30 s each on one H100."]}